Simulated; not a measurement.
{"formula": "NaAg(NO2)2", "space_group": "Fdd2", "property": "effective masses", "method": {"name": "r²SCAN without spin–orbit coupling or phonons, as the bare bands' conductivity masses, averaged over each edge's carriers at 300 K", "program": "The DFT code and BoltzTraP2 26.3.1"}, "notes": ["A carrier's mass is the harmonic mean over directions.", "The distance to the next band is the least at one k-point, among the states within 0.1 eV of the edge.", "Coordinates of k are in the reciprocal axes of the conventional cell.", "The remaining notes are on the crystal's structure and ground state.", "r²SCAN puts Cu's and Ag's filled d levels too high, so such a compound's gap is typically 0.8 to 1.5 eV too narrow, and can close."], "caution": "Some of these results are doubtful; see the notes after them.", "values": {"electron_mass_mₑ": 5.8, "electron_masses_by_direction_mₑ": {"along a": 3.4, "along c": 6.5, "along b": 15}, "electron_density_of_states_mass_mₑ": 9.6, "effective_density_of_conduction_states_at_300_K_per_cm3": 7.5e+20, "conduction_bottom_at": "near k = (0, 0.87, 0)", "distance_to_the_next_conduction_band_eV": 0.0, "hole_mass_mₑ": 5.6, "hole_masses_by_direction_mₑ": {"along b": 3.8, "along c": 4.7, "along a": 16}, "hole_density_of_states_mass_mₑ": 8.3, "effective_density_of_valence_states_at_300_K_per_cm3": 6e+20, "valence_top_at": "near k = (0.03, 0, 0.8)", "distance_to_the_next_valence_band_eV": 0.0}, "structure": {"cell": {"a": 7.506, "b": 11.03, "c": 10.603}, "sites": [["Na", "8a", 0, 0, 0], ["Ag", "8a", 0, 0, 0.4864], ["N", "8a", 0, 0, 0.2782], ["N", "8a", 0, 0, 0.7559], ["O", "16b", 0.0383, 0.4084, 0.1913], ["O", "16b", 0.0303, 0.0939, 0.2156]], "relaxed_in": "r²SCAN", "starting_structure": "a measured one from the Crystallography Open Database"}, "ground_state": {"method": "r²SCAN", "program": "dft", "energy_above_hull_meV_per_atom": 143, "magnetic_order": "none"}, "notes_on_the_results": {"on_the_method": {"known_error": "We have no test on bands as narrow as its electrons' and holes', whose masses depend strongly on the functional, and whose real carriers often hop as small polarons."}}, "run_times": {"this_property": ["r²SCAN single point with band energies, 3 runs (16 atoms, 36 k-points): from 10 s (bands at 2 k-points) to 22 s (bands at 57 k-points) on 4 vCPUs (AMD EPYC), summing to 50 s.", "r²SCAN single point with band energies, 3 runs (16 atoms, 36 k-points): from 24 s (bands at 284 k-points) to 35 s (bands at 320 k-points) on 16 vCPUs (AMD EPYC), summing to 88 s.", "BoltzTraP2, band interpolation and Boltzmann transport (16 atoms, 6 bands, 337 irreducible k-points): 6 s on 4 vCPUs (Intel Xeon).", "Together these used 27 vCPU-minutes."]}}